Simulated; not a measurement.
{"conductor": "NiAl (CsCl type)", "boundary": "Σ9 (221)[1-10] symmetric tilt boundary", "disorientation_deg": 38.9, "guest": "F as an interstitial", "series": ["The resistance that guests add to the Σ9 (221)[1-10] symmetric tilt boundary of NiAl (CsCl type)", "The resistance that F adds to conductors' grain boundaries"], "method": "Landauer transmission at zero bias between two semi-infinite perfect crystals, from plane-wave PAW DFT in our DFT code, in r²SCAN, PBEsol and LAK (the meta-GGA of Lebeda, Aschebrock and Kümmel), all on one structure. The junction's potential comes from a slab of 103 atoms, with about 15 Å or more of each crystal, k-points that span 38 Å or more, a Gaussian smearing of 0.1 eV and no search for lower electronic states. Each crystal's potential comes from a bulk run of its own. The plane waves fade out smoothly around 570 eV in r²SCAN, 510 eV in PBEsol and 570 eV in LAK. The conductance per area, G, is averaged over the electrons' energies at 300 K, with the atoms at rest, and is summed over 718 inequivalent k-points in r²SCAN, which the program refined. With G₁ and G₂ the perfect crystals' ballistic conductances, the specific resistance is 1/G − (1/G₁ + 1/G₂)/2, a formula that takes the arriving electrons' directions to be randomised. 1 fΩ m² is 10⁻¹⁵ Ω m². Those sizes and methods are of the cell with 4.06 guests per nm². The clean boundary has the same cutoffs, in its own repeat.", "structure_found_by": "The clean boundary is flat, ordered and at 0 K. 5,180 trials on interatomic potentials, ranked by the learned potential PET-MAD, proposed its forms, at the crystal's own composition. r²SCAN relaxed the best in a periodic bicrystal, whose boundaries are about 14 Å apart, and this is the lowest that ended soundly, or the simplest that ties with it. It was then set between two perfect crystals at r²SCAN's lattice, which were held at the offset of that bicrystal's grains, and r²SCAN relaxed the 20 Å between them again, in a slab with about 7 Å or more of each. At 1.35 guests per nm², a learned potential proposed the guest's sites, r²SCAN relaxed 7 of them, and the lowest sound one was taken. Each denser cell starts from that site in a smaller repeat, with no new search, so it needn't be the lowest form at its coverage, and whether it would form wasn't calculated. Every cell was relaxed as a bicrystal with guests at one of its two boundaries, whose grains could part and slide, and then between perfect crystals as the clean one was. The guests are an ordered array, and not a random one. The dilute guest had no moment over 0.1 μB, so no cell has spin.", "tests": "On 15 ordered grain boundaries in 11 conductors, 25 Å of each crystal in the slab changed the resistance by at most 0.5%. Relaxing a region about 10 Å thicker around each of those boundaries changed its resistance by at most 2%. As a second code, SIESTA with TBtrans repeated 200 of our smaller ordered boundaries in PBEsol, on the same structures and by the same formula. Of those, 95 had a guest, and 183 were drawn at random. It gave no result on 2 more. Our DFT code's whole resistance differed from SIESTA's by a median 1.3%, and by at most 20%. In seven null tests, in which the guest was the host's own atom in a shaken supercell, the resistance came within 1.5% of the clean boundary's, and our margin for a real change is twice that. Without the refined run, what the guests add in the main method moved by a median 0.2% of the clean boundary's resistance, and by at most 3%, in 51 cells of 19 cases. A null test at copper's coherent twin was then 3.6% off, so without that run the margin is 7% at a boundary that reflects under a tenth.", "lab_check": "We found no usable measurement of what a known amount of an impurity adds to a boundary's resistance. On elemental metals' clean boundaries this method missed its lab check, as in earlier studies, since real polycrystals resisted up to several times as much.", "doubts": ["Some of these results are doubtful; see the notes after them."], "the_dilute_site": {"about": "In r²SCAN, PBEsol and RPBE, on r²SCAN's structures, scaled to each method's lattice, at a fixed length and at 0 K. A negative energy favours the boundary over the guest's lowest such site in the bulk. In 20 tests, twice the area moved such an energy by about 0.04 eV on average (3 to 6% of the mean size), and by 0.2 eV at most. The lab check above isn't of these energies.", "sort": "an added atom", "distance_from_the_boundary's_plane_A": 0.24, "segregation_energy_eV": {"r²SCAN": -2.27, "PBEsol": -2.24, "RPBE": -2.11}}, "by_coverage": [{"guests_per_nm2": 1.35, "guests'_spacing_along_their_rows_and_between_those_A": [8.6, 8.6], "doubts": ["Some of these results are doubtful; see the notes after them."], "results": {"r²SCAN": {"specific_resistance_fOhm_m2": 1.23, "conductance_per_fOhm_m2": 0.4601, "perfect_crystal's_ballistic_conductance_per_fOhm_m2": 1.06, "percent_of_channels_reflected": 56.6, "program's_estimate_of_the_k_sum's_error_in_the_conductance_percent": 0.8}, "PBEsol": {"specific_resistance_fOhm_m2": 1.17, "conductance_per_fOhm_m2": 0.474, "perfect_crystal's_ballistic_conductance_per_fOhm_m2": 1.06, "percent_of_channels_reflected": 55.5, "program's_estimate_of_the_k_sum's_error_in_the_conductance_percent": 0.7}, "LAK": {"specific_resistance_fOhm_m2": 1.3, "conductance_per_fOhm_m2": 0.4453, "perfect_crystal's_ballistic_conductance_per_fOhm_m2": 1.06, "percent_of_channels_reflected": 57.9, "program's_estimate_of_the_k_sum's_error_in_the_conductance_percent": 0.8}}, "clean_boundary's_specific_resistance_fOhm_m2": {"r²SCAN": 1.11, "PBEsol": 1.06, "LAK": 1.18}, "added_resistance_fOhm_m2": {"r²SCAN": 0.12, "PBEsol": 0.11, "LAK": 0.12}, "added_as_percent_of_the_clean": {"r²SCAN": 10, "PBEsol": 10, "LAK": 10}, "agreement": "All 3 methods with a value have it raise the resistance, by 10%.", "in_r²SCAN": {"guest's_neighbours_within_1.25_times_its_shortest_bonds_A": {"Al": [1.81, 1.89]}, "widening_over_the_clean_boundary_A": 0.1, "grains'_slide_from_the_start_A": 0.02, "largest_change_in_a_distance_under_3.5_A_from_the_start_A": 0.03, "guest's_Bader_charge_e": -1.03}, "notes_on_the_results": {"doubts": ["In r²SCAN and PBEsol and LAK this cell or the clean one lacks the second, refined self-consistent run, so their difference is less sure."]}}, {"guests_per_nm2": 4.06, "guests'_spacing_along_their_rows_and_between_those_A": [4.0, 6.1], "doubts": ["Some of these results are doubtful; see the notes after them."], "results": {"r²SCAN": {"specific_resistance_fOhm_m2": 1.62, "conductance_per_fOhm_m2": 0.39, "perfect_crystal's_ballistic_conductance_per_fOhm_m2": 1.06, "percent_of_channels_reflected": 63.2, "program's_estimate_of_the_k_sum's_error_in_the_conductance_percent": 0.7}, "PBEsol": {"specific_resistance_fOhm_m2": 1.51, "conductance_per_fOhm_m2": 0.4082, "perfect_crystal's_ballistic_conductance_per_fOhm_m2": 1.06, "percent_of_channels_reflected": 61.7, "program's_estimate_of_the_k_sum's_error_in_the_conductance_percent": 0.8}, "LAK": {"specific_resistance_fOhm_m2": 1.75, "conductance_per_fOhm_m2": 0.3711, "perfect_crystal's_ballistic_conductance_per_fOhm_m2": 1.06, "percent_of_channels_reflected": 64.9, "program's_estimate_of_the_k_sum's_error_in_the_conductance_percent": 0.7}}, "clean_boundary's_specific_resistance_fOhm_m2": {"r²SCAN": 1.11, "PBEsol": 1.06, "LAK": 1.18}, "added_resistance_fOhm_m2": {"r²SCAN": 0.51, "PBEsol": 0.45, "LAK": 0.57}, "added_as_percent_of_the_clean": {"r²SCAN": 45, "PBEsol": 42, "LAK": 48}, "agreement": "All 3 methods with a value have it raise the resistance, by 42% to 48%.", "in_r²SCAN": {"guest's_neighbours_within_1.25_times_its_shortest_bonds_A": {"Al": [1.86, 2.06, 2.07], "Ni": [2.36]}, "widening_over_the_clean_boundary_A": 0.22, "grains'_slide_from_the_start_A": 0.01, "largest_change_in_a_distance_under_3.5_A_from_the_start_A": 0.46, "guest's_Bader_charge_e": -1.07}, "notes_on_the_results": {"doubts": ["In r²SCAN and PBEsol and LAK this cell or the clean one lacks the second, refined self-consistent run, so their difference is less sure."]}}], "the_boundary": {"about": "In r²SCAN, for the clean boundary in the periodic bicrystal. A bond joins unlike atoms within 3.1 Å. An atom is disturbed if its neighbours lie, as a root mean square, over a tenth of the shortest bond from their places in either grain.", "lattice_constants_A": [2.864, 2.864, 2.864], "energy_J_m2": 1.198, "excess_volume_A3_per_A2": 0.5, "repeat's_area_A2": 24.6, "the_boundary's_plane_is": "no mirror or glide plane", "disturbed_atoms_per_nm2": 61.0, "net_bonds_missing_per_nm2": 24.4, "shortest_distances_A": {"bicrystal": {"Al–Al": 2.65, "Al–Ni": 2.34, "Ni–Ni": 2.4}, "bulk": {"Al–Al": 2.86, "Al–Ni": 2.48, "Ni–Ni": 2.86}}}, "structure_at_4.06_guests_per_nm2": {"guest's_place_among_the_atoms_between_counted_from_0": 20, "repeat_in_the_plane_A": [[4.05, 0.0, 0.0], [2.025, 6.075, 0.0]], "lower_crystal": {"fills_the_heights_below_A": 4.279, "vectors_A": [[4.05, 0.0, 0.0], [-2.025, 6.075, 0.0], [0.0, -2.7, 0.9546]], "atoms_A": [["Ni", 2.019, 4.864, 4.518], ["Al", 2.019, 4.189, 6.904]]}, "atoms_between_A": [["Ni", 2.019, 4.868, 4.518], ["Al", 4.044, 3.517, 4.994], ["Ni", 2.019, 2.159, 5.464], ["Al", 4.044, 0.819, 5.956], ["Ni", 4.044, 5.544, 6.429], ["Al", 2.018, 4.19, 6.901], ["Ni", 4.043, 2.858, 7.376], ["Al", 2.018, 1.495, 7.859], ["Ni", 4.043, 0.129, 8.348], ["Al", 4.043, 4.868, 8.817], ["Ni", 2.018, 3.549, 9.312], ["Al", 4.043, 2.147, 9.709], ["Ni", 2.018, 0.776, 10.21], ["Al", 2.018, 5.529, 10.858], ["Ni", 4.043, 4.093, 11.156], ["Al", 2.017, 2.809, 11.696], ["Ni", 4.042, 1.562, 11.968], ["Ni", 2.017, 0.173, 12.579], ["Al", 4.041, 3.95, 13.614], ["Al", 2.016, 5.708, 13.683], ["F", 4.045, 2.197, 14.238], ["Al", 2.015, 1.832, 14.391], ["Ni", 4.042, 5.7, 15.285], ["Ni", 2.017, 4.076, 15.358], ["Al", 4.042, 0.443, 16.346], ["Ni", 2.017, 1.899, 16.802], ["Al", 4.042, 3.386, 16.857], ["Ni", 2.017, 4.491, 17.752], ["Al", 4.042, 5.915, 18.079], ["Ni", 4.042, 1.277, 18.588], ["Al", 2.016, 2.56, 19.113], ["Ni", 4.042, 3.925, 19.521], ["Al", 2.016, 5.295, 20.022], ["Ni", 2.016, 0.559, 20.497], ["Al", 4.041, 1.908, 20.987], ["Ni", 2.016, 3.272, 21.465], ["Al", 4.041, 4.609, 21.926], ["Ni", 2.016, 5.949, 22.415], ["Al", 2.016, 1.231, 22.887], ["Ni", 4.041, 2.58, 23.361], ["Al", 2.016, 3.928, 23.849]], "upper_crystal": {"fills_the_heights_above_A": 24.082, "vectors_A": [[-4.05, 0.0, 0.0], [2.025, -6.075, 0.0], [0.0, 2.7, 0.9546]], "atoms_A": [["Ni", 4.041, 1.229, 18.593], ["Al", 4.041, 1.904, 20.98]]}}, "notes_on_the_results": {"doubts": ["Few or none of the search's random starts led straight to this form, so a lower one may well exist."]}, "run_times": ["r²SCAN relaxation between two leads, in our DFT code (70 atoms): 10 s on one H200.", "r²SCAN relaxation of a bicrystal and its third vector, in our DFT code, 2 runs (168 to 169 atoms): 44 to 335 s each on 32 vCPUs (AMD EPYC, Intel Xeon).", "r²SCAN relaxation between two leads, in our DFT code, 2 runs (71 to 211 atoms): 166 to 527 s each on 32 vCPUs (AMD EPYC, AMD EPYC 9755).", "r²SCAN transmission in our DFT code (307 atoms): 315 s on one H100.", "PBEsol transmission in our DFT code (307 atoms): 263 s on one H100.", "LAK transmission in our DFT code (307 atoms): 357 s on one H100.", "r²SCAN transmission in our DFT code, 2 runs (102 to 103 atoms): 546 to 1,795 s each on 32 vCPUs (Intel Xeon).", "PBEsol transmission in our DFT code, 2 runs (102 to 103 atoms): 635 to 1,387 s each on 32 vCPUs (AMD EPYC 9755, Intel Xeon).", "LAK transmission in our DFT code, 2 runs (102 to 103 atoms): 718 to 1,527 s each on 32 vCPUs (AMD EPYC 9755, Intel Xeon).", "r²SCAN relaxation of a bicrystal and its third vector, in our DFT code, 2 runs (56 to 57 atoms): 40 to 199 s each on 16 vCPUs (AMD EPYC 9755, Intel Xeon 6975P-C)."]}